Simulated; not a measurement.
{"compound": "Fe(C5H4Cl)(C5H5)", "formula": "C10H9ClFe", "g_per_mol": 220.5, "ligands_with_charges_guessed_from_their_bond_lengths": {"C5H4Cl": "Clc1cc[cH-]c1, bound by 5 C", "C5H5": "c1cc[cH-]c1, bound by 5 C"}, "crystal": "The start is a measured structure (at 100 K, Romanov et al., 2009, doi:10.1107/S0108270109034763; COD 2017397). Some of its sites were disordered, and only one of each was kept. As it's used here, it's in P2_1/c and is made of molecules, with 8 C10H9ClFe in a primitive cell.", "method": "Plane-wave PAW DFT in VASP 6.6.1, at 520 eV, without spin–orbit coupling. rev-vdW-DF2 relaxed the crystal, with its cell and in its starting symmetry unless a mode at Γ proved clearly unstable, and the free molecule. r²SCAN-D4, r²SCAN+rVV10 and, in all but the dearest crystals, PBE0-D4 are single points on those structures. The compound is taken to stay this crystal and to evaporate whole: melting, other crystal forms, the loss of a ligand and decomposition weren't calculated, so a value doesn't show that it can be sublimed. Each molecule is in a cube that keeps it over 9 Å from its images, with a dipole correction. The crystal's k-mesh is 2×2×1 for its energies, in a primitive cell of 7.5×11.2×20.3 Å, and repeats over at least 10.5 Å for its relaxation. PBE0's exact exchange is cut off at 7 Å in both phases. No larger or smaller molecule was tried in the vapour. Its vibrations weren't calculated, so it has no vapour pressure, and the crystal's stability is untested.", "known_errors": ["In a check against measurements, rev-vdW-DF2 met our marks for enthalpies and temperatures, but missed our mark for changes between like compounds. They're mostly halides, carbonyls, cyclopentadienyls and β-diketonates, with no amide or alkoxide. Some vibrations, single points and gases' shapes were redone after its first scores.", "On 69 measured crystals the enthalpy's mean error was 13% in rev-vdW-DF2, 13% in r²SCAN-D4, 19% in r²SCAN+rVV10 and 11% in PBE0-D4, with biases of +8%, +3%, +17% and +3%. Part of that is the measurements', as two of one compound differ by 13% on average, in the 39 that have several. In rev-vdW-DF2 the change between 92 like pairs was off by 14 kJ/mol (81% of its mean size), with the right sign in 40 of the 53 changes of 10 kJ/mol or more.", "On 29, the kelvins at which a measured pressure is reached were off by 8%, 12%, 8% and 12%, in that order of methods, and the pressures by a mean 1.0, 1.6, 1.0 and 1.7 powers of ten. For the 16 metal-organics, hypothetical packings included, log10 of the calculated pressure over the measured one averaged +1.2, +1.9, +0.1 and +2.4, and 9 M(acac)3's entropies of sublimation were 12 to 20% too high, which r²SCAN+rVV10's high enthalpies offset.", "Hypothetical packings were off by 24% in 25 enthalpies and 15% in 6 temperatures, in rev-vdW-DF2. The worst temperature, ZrBr4's, was off by -44%.", "A second DFT program, our DFT code, repeated 44 early crystals' static energies on the same structures. It differed by a mean 1.5% in r²SCAN+rVV10, but was always lower in rev-vdW-DF2: by 4 to 7% for compounds with carbon, and by up to 18% for halides.", "In small crystals, 680 eV (six tested) or finer grids (five) moved the static energies by 0.6% at most. Another 3 Å on the least vacuum and the mesh's least repeat (eleven) moved them by up to 0.3%, or 2% in SbI3. A larger cell for the vibrations moved six crystals' entropies by up to 1.6%, and their lowest optical modes by up to 7%, but in 39 whose first cell had forces of over 0.04 eV/Å it moved the entropy by up to 6%, and in 17 of those a low mode by 10 to 58%. ", "For a random 30 early molecules of over 35 atoms, a longer search of the gas's shapes, from another seed, gained at most 0.6 kJ/mol (0.3% of the static energy). "], "spin": {"net_unpaired_electrons": "0", "about": "No other spin of the crystal's own molecule was calculated."}, "sublimation": [{"change": "Fe(C5H4Cl)(C5H5), crystal → Fe(C5H4Cl)(C5H5), gas", "static_energy_kJ_per_mol": {"rev-vdW-DF2": 85.6, "r²SCAN-D4": 77.0, "r²SCAN+rVV10": 89.4, "PBE0-D4": 77.8, "range": "12.4 kJ/mol, 15% of their mean size"}, "enthalpy_at_298_K_kJ_per_mol_guessed_as_2RT_less": {"rev-vdW-DF2": 80.7, "r²SCAN-D4": 72.0, "r²SCAN+rVV10": 84.4, "PBE0-D4": 72.8, "range": "12.4 kJ/mol, 16% of their mean size"}}], "parts_of_the_first_static_energy_kJ_per_mol": {"parting_the_rigid_molecules_in_rev-vdW-DF2": 88.0, "their_relaxing_in_the_gas_in_rev-vdW-DF2": -2.4, "the_D4_term_of_r²SCAN-D4": 48.7, "the_D4_term_of_PBE0-D4": 83.2}, "in_rev-vdW-DF2": {"mean_bonds_Å": {"measured": {"Fe–C": 2.047}, "relaxed_crystal": {"Fe–C": 2.033}, "gas": {"Fe–C": 2.031}}, "crystal": {"density_g_per_cm3": 1.725, "short_contacts_between_molecules_Å": {"C···H": 2.64, "Cl···H": 2.75, "H···H": 2.34, "Fe···C": 4.28}, "space_group": "P2_1/c", "hall_symbol": "-P 2ybc", "cell_Å_and_degrees": [7.454, 11.227, 20.289, 90.0, 90.045, 90.0], "fractional_sites": "Fe 0.0132 0.7855 0.4304; Fe 0.4881 0.2164 0.3160; Cl 0.6921 0.5730 0.4332; Cl 0.1863 0.4255 0.3558; C 0.2344 0.6918 0.4594; C 0.2815 0.8118 0.4425; C 0.1040 0.6962 0.5111; C 0.1811 0.8906 0.4842; C 0.0711 0.8189 0.5266; C 0.8521 0.8982 0.3789; C 0.9559 0.8259 0.3347; C 0.7484 0.8210 0.4206; C 0.9173 0.7032 0.3485; C 0.7895 0.7011 0.4013; C 0.5313 0.3099 0.2317; C 0.5760 0.1869 0.2218; C 0.6413 0.3546 0.2843; C 0.7127 0.1555 0.2683; C 0.7528 0.2589 0.3071; C 0.3237 0.0826 0.3482; C 0.4389 0.1228 0.4004; C 0.2216 0.1822 0.3249; C 0.4093 0.2478 0.4102; C 0.2754 0.2834 0.3633; H 0.2851 0.6116 0.4357; H 0.3729 0.8378 0.4033; H 0.0372 0.6199 0.5334; H 0.1833 0.9875 0.4824; H 0.9750 0.8515 0.5628; H 0.8548 0.9951 0.3819; H 0.0508 0.8577 0.2978; H 0.6583 0.8465 0.4603; H 0.9747 0.6254 0.3244; H 0.4270 0.3590 0.2056; H 0.5149 0.1274 0.1858; H 0.6364 0.4438 0.3053; H 0.7710 0.0671 0.2742; H 0.8462 0.2639 0.3483; H 0.3174 0.9927 0.3283; H 0.5367 0.0690 0.4270; H 0.1249 0.1834 0.2847; H 0.4770 0.3057 0.4453"}, "gas": {"Fe(C5H4Cl)(C5H5)": {"search": "The learned potential OrbMol-v2 relaxed 16 shaken starts, with any groups turned, and no other isomer tried. DFT relaxed the shape that it has in the crystal's start, and the potential's lowest. The first ended lower, by 3.3 kJ/mol. One ring was then turned halfway to its next atom and it was relaxed again, which gained under 0.3 kJ/mol, if anything.", "ligand_atoms_at_bonding_distance": "Fe has 10 C", "dipole_D": 1.76, "structure_Å": "Fe 0.340 -0.408 0.009; Cl -1.842 2.172 -0.047; C 1.899 0.315 1.097; C 2.145 -1.042 0.707; C 1.709 1.091 -0.092; C 2.108 -1.105 -0.724; C 1.839 0.214 -1.217; C -1.100 -1.702 -0.616; C -1.063 -1.639 0.817; C -1.348 -0.383 -1.118; C -1.288 -0.281 1.215; C -1.461 0.486 0.017; H 1.838 0.686 2.118; H 2.306 -1.882 1.380; H 1.460 2.149 -0.131; H 2.236 -2.000 -1.329; H 1.724 0.495 -2.262; H -0.943 -2.593 -1.220; H -0.873 -2.475 1.487; H -1.430 -0.078 -2.158; H -1.316 0.113 2.228"}}}, "run_times": ["r²SCAN single point on a molecule, to choose its spin, in VASP (21 atoms): 54 s on 16 vCPUs (Intel Xeon).", "rev-vdW-DF2 relaxation of a crystal and its cell in VASP (168 atoms): 4,315 s on 16 vCPUs (AMD EPYC).", "single points on a crystal, up to r²SCAN+rVV10, in VASP (168 atoms): 903 s on 16 vCPUs (AMD EPYC).", "single points on a crystal, up to PBE0, in VASP (168 atoms): 4,079 s on 32 vCPUs (Intel Xeon).", "rev-vdW-DF2 single point on a molecule in its crystal's shape, in VASP, 2 runs (21 atoms): 89 to 103 s each on 16 vCPUs (AMD EPYC).", "a search of a molecule's shapes, with the learned potential OrbMol-v2 (21 atoms): 48 s on 8 vCPUs (AMD EPYC).", "rev-vdW-DF2 relaxation of a molecule in VASP, 3 runs (21 atoms): 400 to 514 s each on 16 vCPUs (AMD EPYC).", "single points on a molecule, up to r²SCAN+rVV10, in VASP (21 atoms): 236 s on 16 vCPUs (Intel Xeon).", "single points on a molecule, up to PBE0, in VASP (21 atoms): 171 s on 16 vCPUs (AMD EPYC)."]}